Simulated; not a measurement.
{"formula": "YScSi", "space_group": "I4/mmm", "property": "relaxed structure and formation energy", "method": {"name": "r²SCAN", "program": "dft", "known_error": "On alloys and other crystals with few anions or none in our tests, it missed measured formation enthalpies by 0.05 eV per atom and volumes by 1.5% on average. Its competing phases and elements may have used any of our builds. Put on one zero, their energies agreed within 0.13 meV per atom in nine of ten, but about one magnetic run in fifty ended in another state."}, "notes": ["A learned potential took the relaxation's first steps, and DFT finished it. No distortion of lower symmetry was looked for, except any that an order of spins or orbitals brings, so the crystal may be unstable against one.", "The hull is built from a list of measured and predicted phases of these elements, in the same method. Most of those were relaxed by a learned potential and then loosely by DFT, which in a few left the potential's cell as it was.", "In our tests the cohesive energies of 22 transition metals missed by 0.4 eV per atom on average, and a compound carries its elements' errors in proportion.", "The states at the Fermi level are averaged over about 0.1 eV.", "The formation energy is relative to hcp Y (ferromagnetic in r²SCAN, unlike the real metal; the moments lower that metal by about 40 meV per Y atom), hcp Sc (ferromagnetic in r²SCAN, unlike the real metal; the moments lower that metal by about 40 meV per Sc atom) and diamond Si.", "Our list of phases has no other structure of this formula, so none was compared.", "r²SCAN can give a metal moments that are too large, or that the real one lacks, and can choose the wrong order."], "values": {"formation_energy_eV_per_atom": -0.737, "energy_above_hull_meV_per_atom": 0, "cohesive_energy_eV_per_atom": 5.01, "band_gap_eV": 0.0, "states_at_fermi_level_per_eV_per_atom": 0.54, "unenhanced_sommerfeld_coefficient_mJ_per_K2_per_mol_of_atoms": 1.28, "density_g_per_cm3": 3.91, "volume_Å3_per_atom": 22.9, "magnetic_order": "ferromagnetic", "kind_of_order_is_decided_in_this_method": true, "net_moment_μB_per_formula_unit": 0.84, "dimensions_of_bonding": 3, "is_polar": false, "nearest_neighbours_Å": {"Sc–Si": 2.87, "Y–Si": 3.03}, "neighbours": {"Y": "5 Si (1 at 3.03 and 4 at 3.09 Å), 4 Sc at 3.46 Å and 4 Y at 3.73 Å", "Sc": "4 Si at 2.87 Å, 4 Sc at 2.98 Å and 4 Y at 3.46 Å", "Si": "4 Sc at 2.87 Å and 5 Y (1 at 3.03 and 4 at 3.09 Å)"}, "shortest_distances_of_other_pairs_Å": {"Si–Si": 3.91}, "lowest_mixture_of_other_formulas": [{"formula": "Sc5Si3", "space_group": "P6_3/mcm", "share_of_atoms": 0.533, "formation_energy_eV_per_atom": -0.81, "structure_is_from": "the Materials Project"}, {"formula": "Y5Si3", "space_group": "P6_3/mcm", "share_of_atoms": 0.356, "formation_energy_eV_per_atom": -0.784, "structure_is_from": "the Materials Project"}, {"formula": "Y", "share_of_atoms": 0.111}], "energy_above_that_mixture_meV_per_atom": -26}, "structure": {"cell": {"a": 4.216, "c": 15.461}, "sites": [["Y", "4e", 0, 0, 0.1777], ["Sc", "4c", 0, 0.5, 0], ["Si", "4e", 0, 0, 0.3737]], "relaxed_in": "r²SCAN", "before_relaxation": {"source": "a guess, made by putting other elements into another crystal's structure, and relaxing or resizing it with learned potentials", "space_group": "I4/mmm", "cell": {"a": 4.239, "c": 15.476}, "sites": [["Y", "4e", 0, 0, 0.1749], ["Sc", "4c", 0, 0.5, 0], ["Si", "4e", 0, 0, 0.3741]]}}, "notes_on_the_results": {"notes": ["The relaxed crystal is itself among the listed phases, one built by analogy with a form of GdScSi."]}, "run_times": {"relaxation_and_ground_state": ["The learned potential PET-MAD, first guess at the structure, which DFT may not use (6 atoms): 13 s on 4 vCPUs (AMD EPYC).", "r²SCAN single point, 13 runs: from 6 s (6 atoms, 243 k-points, light settings) to 39 s (12 atoms, 144 k-points, spin-polarised, light settings) on 4 vCPUs (AMD EPYC), summing to 3.6 min.", "r²SCAN single point, 3 runs (12 atoms, spin-polarised): from 11 s to 19 s (both of those: 144 k-points, light settings) on 16 vCPUs (AMD EPYC), summing to 46 s.", "r²SCAN relaxation (6 atoms, 288 k-points, spin-polarised, 5 steps): 9 s on 16 vCPUs (AMD EPYC).", "r²SCAN single point with band energies (6 atoms, 784 k-points, bands at 172 k-points, spin-polarised): 15 s on 16 vCPUs (AMD EPYC).", "Together these used 34 vCPU-minutes."]}}